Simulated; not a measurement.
{"formula": "KYZnSe3", "space_group": "Cmcm", "property": "Bader charges", "method": {"name": "r²SCAN+rVV10, with Bader's analysis of the density", "program": "our DFT code", "known_error": "In our tests on over 100 crystals, our DFT code's and VASP's mean charges of an element differed by 0.01 e in the median, and by about 0.3 e at most, in perchlorates, where our DFT code's match a calculation with all the electrons."}, "notes": ["A Bader charge is not an oxidation state: in a salt it's usually smaller, and in an alloy it also counts how the atoms share the space.", "Our own script averages the atoms' charges, and gives any maximum of the density on a bond between two like atoms of a non-metal or metalloid to those atoms.", "The remaining notes are on the crystal's structure and ground state.", "The gap in r²SCAN+rVV10 is typically 20 to 30% too narrow, by our tests."], "structure": {"cell": {"a": 4.098, "b": 14.406, "c": 10.875}, "sites": [["K", "4c", 0, 0.2536, 0.25], ["Y", "4a", 0, 0, 0], ["Zn", "4c", 0, 0.5381, 0.25], ["Se", "4c", 0, 0.9339, 0.25], ["Se", "8f", 0, 0.3703, 0.5633]], "relaxed_in": "r²SCAN+rVV10", "starting_structure": "a calculated one from the Alexandria database"}, "values": {"mean_charges_e": {"K": 0.83, "Y": 1.97, "Zn": 0.71, "Se": -1.17}, "mean_basin_volumes_Å3": {"K": 21.5, "Y": 14.9, "Zn": 14.1, "Se": 36.7}}, "ground_state": {"method": "r²SCAN+rVV10", "program": "our DFT code", "energy_above_hull_meV_per_atom": 19, "magnetic_order": "none"}, "run_times": {"this_property": ["Our DFT code, r²SCAN+rVV10 single point with Bader charges (12 atoms, 144 k-points): 57 s on 4 vCPUs (Intel Xeon)."]}}